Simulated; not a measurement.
{"formula": "Zn4Si2O7(OH)2", "space_group": "Cm", "property": "band gap", "method": {"name": "HSE06, without phonons or spin–orbit coupling, but for the values that name the coupling", "program": "dft", "known_error": "In our tests on crystals other than halides to which it gave 4 to 6 eV, HSE06 missed 14 measured band gaps by 0.4 eV on average, nearly always too narrow, and 28 edges of absorption by as much, either way."}, "notes": ["HSE06's band edges were sought on its k-mesh, at points where the ground state's bands lie at or near their edges, and where its own levels pointed to a narrower gap. So a place that symmetry doesn't fix is usually taken from those bands, and is only rough.", "Coordinates of k are in the reciprocal axes of the conventional cell."], "structure": {"cell": {"a": 9.62, "b": 10.866, "c": 5.086, "beta": 122.14}, "sites": [["Zn", "4b", 0, 0.1571, 0], ["Zn", "4b", 0.0781, 0.3427, 0.5786], ["H", "2a", 0.223, 0, 0.2038], ["H", "2a", 0.4376, 0, 0.1827], ["Si", "4b", 0.2877, 0.3567, 0.2787], ["O", "2a", 0.1045, 0, 0.0649], ["O", "2a", 0.4662, 0, 0.3955], ["O", "2a", 0.7923, 0, 0.1896], ["O", "4b", 0.1183, 0.3012, 0.986], ["O", "4b", 0.2884, 0.3415, 0.5964], ["O", "4b", 0.4475, 0.292, 0.3087]], "relaxed_in": "r²SCAN", "starting_structure": "a calculated one from the Materials Project"}, "values": {"band_gap_eV": 5.13, "gap_type": "indirect", "valence_top_at": "near k = (0.24, 1, −0.35)", "conduction_bottom_at": "Γ", "least_direct_gap_eV": 5.27, "least_direct_gap_at": "Γ", "band_gap_with_spin_orbit_eV": 5.13}, "ground_state": {"method": "r²SCAN", "program": "dft", "energy_above_hull_meV_per_atom": 18, "band_gap_eV": 3.77, "magnetic_order": "none"}, "notes_on_the_results": {"notes": ["Spin–orbit coupling doesn't change the gap in r²SCAN on this structure, and so is taken not to change HSE06's."]}, "run_times": {"this_property": ["HSE06 single point with band energies (17 atoms, 24 k-points, bands at 4 k-points): 28 s on 16 vCPUs (AMD EPYC).", "r²SCAN+SOC single point with band energies (17 atoms, 45 k-points, with a search for the band edges over many further k-points): 36 s on 16 vCPUs (AMD EPYC).", "Together these used 17 vCPU-minutes.", "Of these, the runs added for a study of the band edges with spin–orbit coupling (methods run: r²SCAN+SOC) used 9.6 vCPU-minutes.", "A calculation may also rest on runs that weren't added for it."]}}